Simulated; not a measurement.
{"formula": "AlICl6", "space_group": "P2_1", "property": "point defect", "of": {"defect": "O on Cl's site", "site": ["Cl", "2a", 0.1932, 0.8138, 0.9521]}, "method": {"name": "HSE06 supercell at one k-point, with the atoms held where r²SCAN+rVV10 left them after a search in PBEsol, and corrected for its size", "program": "VASP 6.6.1, with our DFT code for the band gap and the permittivities, and pydefect 0.10.1 for the correction", "known_error": "Only two deep acceptors' levels were checked, which were 0.06 and 0.13 eV deeper than measured; it binds localised holes less deeply than our study in r²SCAN, by up to 2 eV in the widest gaps."}, "notes": ["Only the nearest neighbours are listed, so longer bonds may be left out.", "The remaining notes are on the crystal's structure and ground state.", "The gap of a halide in r²SCAN+rVV10 is typically 25 to 35% too narrow, by our tests.", "With spin–orbit coupling a gap in r²SCAN+rVV10 is usually too narrow, so it needn't be nearer the real one than the gap without."], "caution": "Some of these results are doubtful; see the notes after them.", "values": {"host_band_gap_eV": 3.42, "stable_charges": [1, 0, -1], "transition_levels": [{"charges": "+1/0", "above_valence_band_eV": 0.78, "below_conduction_band_eV": 2.64}, {"charges": "0/-1", "above_valence_band_eV": 1.61, "below_conduction_band_eV": 1.81}]}, "structure": {"cell": {"a": 6.052, "b": 10.849, "c": 6.981, "beta": 97.88}, "sites": [["Al", "2a", 0.0867, 0, 0.0215], ["I", "2a", 0.4856, 0.3422, 0.3062], ["Cl", "2a", 0.1888, 0.1272, 0.8224], ["Cl", "2a", 0.1932, 0.8138, 0.9521], ["Cl", "2a", 0.1998, 0.04, 0.315], ["Cl", "2a", 0.2005, 0.3868, 0.4915], ["Cl", "2a", 0.2778, 0.4924, 0.0007], ["Cl", "2a", 0.3053, 0.714, 0.4681]], "relaxed_in": "r²SCAN+rVV10", "starting_structure": "a measured one from the Crystallography Open Database"}, "ground_state": {"method": "r²SCAN+rVV10", "program": "our DFT code", "energy_above_hull_meV_per_atom": 9, "magnetic_order": "none"}, "notes_on_the_results": {"notes": ["Charges from +1 to −1 were calculated, in a supercell of 48 atoms whose images lie 9.8 Å apart. There, at one k-point, VASP relaxed ten defect structures with PBEsol, and then, with r²SCAN+rVV10, the best at each charge that the defect held. A relaxation stops, often at its first step in the second functional, once it is predicted to gain under 4 meV more in the first or 8 meV in the second, and that gain is counted. One that runs out of steps may have up to 50 meV left. The size correction (after Kumagai and Oba) uses a static permittivity of 4.1 to 7.1 by axis. Of three sites it is on the one that is lowest at a charge of −1, by 0.66 and 0.68 eV in PBEsol. Its other charges were started only there, and on another site its levels may differ. Of the six sites that Cl has, only three were calculated.", "VASP then ran HSE06 on three of the defect's structures and on the perfect cell, with the atoms held. Those are the states that were stable in r²SCAN or might become so, and the hybrid hasn't tested any other charge. The valence-band top is the perfect cell's highest level, moved by r²SCAN's step from its k-point to the true top, and the gap of 3.4 eV is HSE06's by our DFT code. These values leave out spin–orbit coupling, which narrows the ground state's gap by 0.12 eV.", "As the Fermi level rises through the gap, the defect's charge goes from +1 to 0, then −1. (+1/0) lies 0.78 eV above the valence-band top and 2.64 eV below the conduction-band bottom. (0/−1) lies 1.61 eV above the valence-band top and 1.81 eV below the conduction-band bottom.", "Counting from the valence-band top, the study from r²SCAN+rVV10's energies, in the same gap, has (+1/0) unsettled at 0.18 eV; (0/−1) at 2.14 eV.", "At a charge of −1, it has 1 Al at 1.74 Å and 1 I at 1.96 Å, where Cl had 1 Al at 2.19 Å and 1 I at 2.84 Å, and lies 0.5 Å off the site, and one Cl atom has moved 0.9 Å off its site. At a charge of 0, with one unpaired electron and 91% of the atoms' spin on one I, one Cl and one O, it has 1 Al at 1.78 Å and 1 I at 1.92 Å, where Cl had 1 Al at 2.19 Å and 1 I at 2.84 Å, and lies 0.6 Å off the site. At a charge of +1, it has 1 I at 1.81 Å and 1 Al at 1.83 Å, where Cl had 1 Al at 2.19 Å and 1 I at 2.84 Å, and lies 0.7 Å off the site, and one Cl atom has moved 1.4 Å towards the defect's site.", "The study in r²SCAN traps a hole 2.14 eV from the valence-band top, at a charge of 0. Methods can differ by half an eV or more on such a carrier, even on one structure.", "In the study in r²SCAN, the last hole at a charge of +1 is bound hardly more deeply, if at all, than one that traps itself in the perfect crystal, which gains perhaps 0.22 eV with its self-interaction avoided. So it may belong or pass to the host, and that charge may not be stable. In the study in r²SCAN, the last electron at a charge of −1 is bound hardly more deeply, if at all, than one that traps itself in the perfect crystal, which gains 1.33 eV with its self-interaction avoided. So it may belong or pass to the host, and that charge may not be stable. HSE06 often makes so wide a gap too narrow, by a few tenths of an eV or, in the widest, by over 2 eV, so levels may lie further from one edge or both than is given, and one just inside the true gap may be missed."]}, "run_times": {"this_property": ["Our DFT code, r²SCAN single point (16 atoms, 24 k-points): 13 s on 4 vCPUs (Intel Xeon).", "Our DFT code, r²SCAN single point (16 atoms, 90 k-points): 26 s on 16 vCPUs (Intel Xeon).", "Our DFT code, r²SCAN single point with band energies (16 atoms, 24 k-points, bands at 79 k-points): 21 s on 16 vCPUs (Intel Xeon).", "Our DFT code, r²SCAN single point with band energies, 2 runs (16 atoms): 25 s (48 k-points, bands at 4 k-points) and 28 s (24 k-points, bands at 15 k-points) on 4 vCPUs (Intel Xeon).", "Our DFT code, HSE06 single point with band energies (16 atoms, 24 k-points, bands at 3 k-points): 2.2 min on 16 vCPUs (Intel Xeon).", "Our DFT code, r²SCAN DFPT Γ-point phonons, permittivity and Born charges with their ground state (16 atoms, 40 k-points, 192-point k-mesh for the field's response in a reduced basis): 22 min on 16 vCPUs (Intel Xeon).", "pydefect, finite-size charge corrections, 16 runs: 2 to 3 s each on 4 vCPUs, summing to 36 s.", "Its runs, timed or not, include those on the perfect crystal, and the semilocal search for the defect's structures."]}}